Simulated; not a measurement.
{"formula": "Sc2Ti2N3", "space_group": "C2/m", "property": "plasma frequency and Fermi velocity", "method": {"name": "r²SCAN", "program": "The DFT code and BoltzTraP2 26.3.1", "known_error": "In our tests on 28 metals, its plasma frequencies missed the measured ones by 13% in the median and were mostly too high, most of all in the magnets Fe and FeSn, at 1.7 and 2.6 times the measured."}, "notes": ["BoltzTraP2 interpolated the bands from 1690 irreducible k-points. The sums over the Fermi surface are at 300 K, without spin–orbit coupling. The plasma frequency is Drude's, unscreened. All electrons are taken to have one mean free path λ, which isn't calculated. Correlations that make electrons heavier are left out."], "values": {"plasma_frequency_eV": 2.59, "rms_fermi_velocity_1e5_m_per_s": 2.79, "resistivity_times_mean_free_path_1e-16_ohm_m2": 22.0, "lowest_plasma_frequency_eV": 2.12, "highest_plasma_frequency_eV": 3.01, "resistivity_times_mean_free_path_along_best_axis_1e-16_ohm_m2": 17.1, "resistivity_times_mean_free_path_along_worst_axis_1e-16_ohm_m2": 31.2}, "structure": {"cell": {"a": 10.532, "b": 3.128, "c": 5.279, "beta": 105.12}, "sites": [["Sc", "4i", 0.3814, 0, 0.143], ["Ti", "4i", 0.1427, 0, 0.3505], ["N", "2a", 0, 0, 0], ["N", "4i", 0.2488, 0, 0.7427]], "relaxed_in": "r²SCAN", "starting_structure": "a calculated one from the Alexandria database"}, "ground_state": {"method": "r²SCAN", "program": "dft", "energy_above_hull_meV_per_atom": 41, "magnetic_order": "none"}, "notes_on_the_results": {"notes": ["The plasma frequency is 3.01 eV along b, 2.57 at 6° from the normal to the bc plane and 2.12 at 6° from c, with a root mean square of 2.59.", "The resistivity times λ is 17.1 × 10⁻¹⁶ Ω m² along b, 21.7 at 6° from the normal to the bc plane and 31.2 at 6° from c, with a harmonic mean of 22.0."]}, "run_times": {"this_property": ["r²SCAN single point with band energies, 5 runs (7 atoms, 540 k-points): from 6 s (bands at 320 k-points) to 13 s (bands at 1,690 k-points) on 16 vCPUs (AMD EPYC), summing to 44 s.", "BoltzTraP2, band interpolation and Boltzmann transport, 3 runs (7 atoms, 3 bands): from 3 s (262 irreducible k-points) to 11 s (1,690 irreducible k-points) on 4 vCPUs (Intel Xeon), summing to 18 s.", "Together these used 13 vCPU-minutes."]}}